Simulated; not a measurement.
{"material": "amorphous SiO₂/largely crystalline HfO₂ with an oxide layer of 75% Al and 25% P", "family": "dipole layers between amorphous silica and largely crystalline hafnia", "design": {"dopant": "Al", "codopant": "P", "share": 25}, "added_cations_1e14_per_cm2": {"Al": 5.44, "P": 1.81}, "method": "Learned potentials made this structure. NEP89 quenched the two films, and PET-MAD relaxed them, and then, with every mass set to 25 u, melted the middle of the stack at 5000 K, held it at 3200 K for 4.5 ps, cooled it to 1400 K in 9 ps and then to 100 K, and relaxed it. r²SCAN at 500 eV (PAW, Γ point, dipole correction) then relaxed it for up to 12 steps, towards 0.12 eV/Å. Atoms tagged 0 stayed where the potentials put them, and those tagged 2 moved as one body. The undoped stacks' and crystalline oxides' values were calculated beforehand in the DFT code, with the same PAW files. A threshold shift is the vacuum step of a blank, which is the same stack with a layer of HfO₂, less this stack's. In trials with P alone, no chain of bonds joined the silica to the hafnia in 3 of 16 cells. The shift of such a cell is that of two separate faces with the oxide between them, and not of a bonded gate stack.", "check_against_measurements": "This method missed its check: for six elements, differences between mean shifts were 0.32 V off, where 0.25 was allowed and predicting no change gives 0.44. That supports a large change's direction, and not its size. The other quantities are unchecked. Measured with Al alone, in other stacks: +40 mV for each 10¹⁴/cm² (Suarez-Segovia et al., IEEE Electron Device Letters), and +0.12 V for 0.56 nm of its oxide (Zheng et al., IEEE Transactions on Electron Devices, 2022). No measured shift was compared for P.", "limits": "There is no silicon channel, gate metal or fixed charge, and the layer was put at the interface by hand. The potentials have no explicit long-range electrostatics. PET-MAD's energies favour large dipoles more than r²SCAN's do, so it probably exaggerates differences between layers. The slab's free faces can set its gap. The melt's height is fixed by an assumed volume for each oxide, which the added thickness mostly repeats.", "note": "This is one small glass. Its step scatters from glass to glass by 0.6 to 1.2 V, depending on the layer, so only the mean of many is a prediction. A state's shares are as the DFT code divides it among the atoms, and another division would give other shares.", "zero_of_the_shifts": "The blank only adds HfO₂ to HfO₂, which should shift nothing, yet its vacuum step lies 0.26 ± 0.05 V from that of the stack with no layer, for an unknown cause. So the zero of these shifts is unsure by about that much, and those from the blank were mostly more negative than the measured ones.", "threshold_shift_of_all_cells_V": {"mean": 0.041, "standard_error": 0.094, "cells": 127, "mean_from_the_stack_with_no_layer": 0.302}, "r2SCAN": {"vacuum_step_hafnia_less_silica_eV": -0.529, "slab_gap_eV": 4.274, "highest_filled_state_shares": {"O": 0.95, "Si": 0.0, "Hf": 0.05, "Al": 0.0, "P": 0.0}, "lowest_empty_state_shares": {"O": 0.66, "Si": 0.14, "Hf": 0.1, "Al": 0.09, "P": 0.01}, "threshold_shift_V": -0.893, "largest_force_left_eV_per_angstrom": 0.32, "dopants": {"Al": {"effective_coordination_number": 4.2, "oxygen_bond_angstrom": 1.808, "share_of_its_oxygens_on_Si": 0.35, "share_of_its_oxygens_on_Hf": 0.55}, "P": {"effective_coordination_number": 3.93, "oxygen_bond_angstrom": 1.541, "share_of_its_oxygens_on_Si": 0.38, "share_of_its_oxygens_on_Hf": 0.25}}, "Si_O_Si_bridges": 42, "oxygens_on_one_Si": 12, "O_O_bonds": 0}, "structure_from_the_learned_potentials": {"cell_angstrom": [10.5, 10.5, 29.0], "elements": "O O Si O O O O O O Si Si O Si Si Si O O O Si O O O Si O O O Si Si O O Si O O O Si O Si O O Si O O O O O Si O Si O Si Si O O Si Si Si O O O O O Si O O O O Si Si O O O O Hf Hf O Hf O O Hf O Hf O O Hf Hf O Hf O Hf O O O O O O Hf O O O O O Hf O Hf O O Hf Hf O O Hf O O O O O O O O O Hf O O O O Hf O O Hf Hf Hf O O Hf O Hf Hf O O O O O Hf O Al Al O O O O O O O P O Al P O Al O O Al O Al O O", "tags": "1000010001111101010001000001111010010001110111011001110010010001001010101112121211112221212222111111221111212121222121221211221211112222222211221111111111111111111111", "positions_angstrom": [[5.595, 4.276, 10.276], [2.27, 1.735, 8.416], [4.449, 5.534, 6.218], [8.019, 7.15, 5.226], [8.524, 3.012, 6.45], [0.301, 4.693, 10.549], [5.318, 6.712, 5.477], [0.569, 9.319, 8.666], [6.514, 10.289, 7.716], [2.923, 0.767, 9.57], [0.189, 8.414, 11.912], [5.904, 8.153, 9.61], [1.902, 2.024, 14.056], [0.462, 0.958, 11.471], [6.81, 8.898, 8.533], [2.202, 3.66, 14.264], [5.598, 1.404, 5.853], [8.322, 9.086, 9.164], [6.651, 0.181, 6.118], [6.735, 7.722, 7.424], [9.37, 0.597, 7.869], [4.011, 8.349, 11.251], [8.494, 4.187, 7.563], [1.124, 5.967, 8.341], [9.398, 8.479, 6.917], [2.342, 7.92, 7.195], [1.857, 1.486, 6.828], [9.673, 3.56, 10.208], [4.259, 1.16, 10.396], [1.747, 8.306, 12.322], [6.766, 3.555, 11.248], [7.057, 4.287, 8.263], [3.536, 6.438, 13.043], [2.818, 5.676, 6.124], [5.484, 4.293, 8.608], [5.106, 5.657, 17.919], [4.62, 2.615, 6.351], [8.17, 0.663, 5.681], [8.886, 5.684, 7.147], [5.626, 8.43, 11.151], [10.259, 9.975, 11.686], [6.177, 7.413, 12.25], [1.88, 10.378, 6.596], [4.461, 8.86, 14.129], [8.659, 6.208, 14.328], [0.902, 6.091, 9.981], [4.791, 5.529, 7.814], [2.903, 7.342, 11.773], [6.137, 9.949, 11.311], [1.972, 9.331, 7.83], [1.638, 6.504, 6.875], [8.271, 4.044, 10.866], [10.036, 2.05, 10.706], [7.467, 6.96, 15.242], [9.27, 1.555, 6.546], [6.573, 7.714, 5.804], [0.006, 7.342, 10.66], [0.367, 1.914, 6.269], [4.869, 4.063, 5.618], [6.686, 1.97, 10.836], [4.868, 2.918, 7.952], [9.285, 6.987, 6.264], [3.149, 9.836, 8.821], [6.629, 3.556, 12.881], [9.59, 3.572, 8.591], [6.321, 9.27, 5.331], [5.562, 0.945, 11.346], [9.541, 9.507, 8.173], [1.802, 0.605, 10.688], [3.066, 2.214, 6.031], [2.374, 6.298, 10.664], [0.346, 6.641, 5.873], [4.598, 4.624, 19.649], [8.045, 3.851, 19.786], [0.632, 8.11, 18.535], [3.059, 0.713, 22.237], [6.546, 0.484, 20.13], [8.308, 9.805, 21.758], [4.766, 9.736, 19.661], [6.557, 7.4, 23.772], [1.696, 3.924, 16.518], [6.479, 5.598, 20.17], [10.351, 5.869, 20.057], [6.477, 1.713, 17.828], [10.058, 5.961, 22.248], [3.054, 4.587, 23.722], [8.312, 3.296, 23.345], [6.579, 2.819, 16.139], [4.81, 8.548, 23.342], [8.584, 7.913, 18.939], [1.31, 7.077, 21.956], [4.807, 1.832, 21.952], [4.809, 7.079, 21.954], [3.056, 9.837, 23.705], [1.146, 5.324, 17.814], [8.076, 9.77, 19.52], [6.055, 3.178, 19.182], [3.11, 0.534, 20.179], [1.636, 0.218, 18.052], [2.969, 5.688, 20.164], [10.057, 7.399, 23.771], [3.058, 5.96, 22.248], [3.274, 8.523, 19.454], [1.231, 4.388, 19.699], [7.289, 10.216, 17.613], [9.962, 0.274, 19.817], [6.558, 5.963, 22.245], [2.937, 1.65, 18.358], [10.062, 2.146, 23.765], [8.372, 5.218, 18.5], [8.308, 8.551, 23.343], [3.172, 5.745, 15.719], [8.313, 4.555, 21.765], [1.312, 1.831, 21.946], [1.304, 9.803, 21.758], [3.118, 3.238, 19.628], [6.561, 9.843, 23.714], [5.463, 8.044, 16.986], [4.814, 9.804, 21.759], [10.063, 4.589, 23.723], [1.536, 9.466, 19.546], [3.058, 2.143, 23.772], [6.318, 8.436, 19.669], [5.895, 0.39, 15.34], [4.804, 4.553, 21.766], [4.808, 3.296, 23.347], [3.308, 2.906, 16.821], [6.559, 4.59, 23.716], [6.826, 6.825, 18.54], [6.829, 2.149, 14.368], [9.992, 6.646, 18.083], [1.066, 2.759, 18.141], [8.307, 7.08, 21.954], [10.06, 0.712, 22.239], [6.558, 2.149, 23.768], [1.309, 8.547, 23.343], [6.558, 0.714, 22.24], [3.061, 7.397, 23.774], [10.058, 9.841, 23.713], [8.31, 1.831, 21.952], [4.731, 0.636, 18.088], [7.329, 8.533, 14.967], [1.311, 3.296, 23.344], [1.309, 4.552, 21.763], [4.546, 0.071, 14.189], [5.127, 7.364, 13.632], [5.884, 6.363, 14.939], [7.866, 6.694, 16.753], [10.378, 7.242, 15.834], [0.944, 1.736, 12.799], [9.63, 1.325, 16.938], [0.88, 1.703, 15.314], [0.75, 5.906, 13.906], [9.91, 2.15, 15.716], [8.846, 1.883, 14.612], [2.475, 5.453, 14.137], [10.115, 6.833, 14.415], [10.031, 3.171, 19.982], [4.663, 6.482, 16.439], [5.391, 1.152, 12.971], [8.233, 2.081, 18.753], [6.439, 9.395, 16.238], [10.132, 3.649, 15.936], [10.044, 1.791, 18.719], [9.966, 7.968, 13.329], [3.111, 1.034, 14.228]]}, "structure_after_r2SCAN": {"cell_angstrom": [10.5, 10.5, 29.0], "elements": "O O Si O O O O O O Si Si O Si Si Si O O O Si O O O Si O O O Si Si O O Si O O O Si O Si O O Si O O O O O Si O Si O Si Si O O Si Si Si O O O O O Si O O O O Si Si O O O O Hf Hf O Hf O O Hf O Hf O O Hf Hf O Hf O Hf O O O O O O Hf O O O O O Hf O Hf O O Hf Hf O O Hf O O O O O O O O O Hf O O O O Hf O O Hf Hf Hf O O Hf O Hf Hf O O O O O Hf O Al Al O O O O O O O P O Al P O Al O O Al O Al O O", "tags": "1000010001111101010001000001111010010001110111011001110010010001001010101112121211112221212222111111221111212121222121221211221211112222222211221111111111111111111111", "positions_angstrom": [[5.532, 4.327, 10.249], [2.27, 1.735, 8.416], [4.449, 5.534, 6.218], [8.019, 7.15, 5.226], [8.524, 3.012, 6.45], [0.21, 4.757, 10.555], [5.318, 6.712, 5.477], [0.569, 9.319, 8.666], [6.514, 10.289, 7.716], [2.878, 0.765, 9.573], [-0.042, 8.496, 11.766], [5.861, 8.254, 9.632], [1.546, 2.266, 14.079], [0.37, 1.012, 11.409], [6.81, 8.898, 8.533], [1.805, 3.906, 14.181], [5.598, 1.404, 5.853], [8.321, 9.078, 9.156], [6.651, 0.181, 6.118], [6.735, 7.722, 7.424], [9.37, 0.597, 7.869], [3.827, 8.49, 11.162], [8.494, 4.187, 7.563], [1.124, 5.967, 8.341], [9.398, 8.479, 6.917], [2.342, 7.92, 7.195], [1.857, 1.486, 6.828], [9.597, 3.611, 10.212], [4.212, 1.248, 10.316], [1.501, 8.413, 12.235], [6.671, 3.64, 11.262], [7.057, 4.287, 8.263], [3.261, 6.617, 13.017], [2.818, 5.676, 6.124], [5.484, 4.293, 8.608], [4.482, 6.011, 17.871], [4.62, 2.615, 6.351], [8.17, 0.663, 5.681], [8.886, 5.684, 7.147], [5.456, 8.548, 11.146], [10.092, 10.065, 11.518], [5.907, 7.528, 12.282], [1.88, 10.378, 6.596], [4.069, 9.099, 13.987], [8.245, 6.481, 14.33], [0.796, 6.141, 9.95], [4.791, 5.529, 7.814], [2.712, 7.503, 11.716], [5.989, 10.05, 11.373], [1.972, 9.331, 7.83], [1.638, 6.504, 6.875], [8.193, 4.085, 10.873], [9.968, 2.096, 10.628], [7.073, 7.259, 15.245], [9.27, 1.555, 6.546], [6.573, 7.714, 5.804], [-0.157, 7.389, 10.533], [0.367, 1.914, 6.269], [4.869, 4.063, 5.618], [6.619, 2.038, 10.914], [4.868, 2.918, 7.952], [9.285, 6.987, 6.264], [3.149, 9.836, 8.821], [6.375, 3.755, 12.849], [9.59, 3.572, 8.591], [6.321, 9.27, 5.331], [5.434, 1.05, 11.352], [9.541, 9.507, 8.173], [1.751, 0.631, 10.694], [3.066, 2.214, 6.031], [2.244, 6.412, 10.632], [0.346, 6.641, 5.873], [3.934, 5.002, 19.601], [7.411, 4.166, 19.728], [-0.177, 8.679, 18.419], [2.316, 1.08, 22.185], [5.818, 0.875, 20.044], [7.565, 10.172, 21.706], [4.034, 10.122, 19.594], [5.814, 7.767, 23.719], [1.115, 4.464, 16.463], [5.751, 5.991, 20.129], [9.656, 6.273, 19.993], [5.824, 2.043, 17.823], [9.315, 6.328, 22.196], [2.311, 4.954, 23.67], [7.568, 3.663, 23.292], [6.057, 3.095, 16.091], [4.066, 8.915, 23.29], [7.886, 8.249, 19.073], [0.566, 7.444, 21.904], [4.064, 2.198, 21.899], [4.066, 7.446, 21.901], [2.313, 10.204, 23.653], [0.499, 5.85, 17.759], [7.379, 10.13, 19.529], [5.396, 3.544, 19.126], [2.391, 0.915, 20.121], [0.614, 0.938, 18.269], [2.284, 6.067, 20.09], [9.314, 7.766, 23.719], [2.315, 6.327, 22.196], [2.501, 8.993, 19.22], [0.553, 4.82, 19.63], [6.686, 10.545, 17.587], [9.194, 0.652, 19.889], [5.814, 6.33, 22.193], [2.239, 2.12, 18.34], [9.319, 2.513, 23.712], [7.682, 5.571, 18.477], [7.565, 8.918, 23.291], [2.678, 6.1, 15.637], [7.57, 4.922, 21.713], [0.569, 2.198, 21.894], [0.561, 10.17, 21.706], [2.432, 3.608, 19.642], [5.818, 10.21, 23.662], [4.959, 8.352, 16.888], [4.071, 10.171, 21.707], [9.32, 4.956, 23.67], [0.781, 9.908, 19.546], [2.315, 2.51, 23.719], [5.565, 8.808, 19.603], [5.463, 0.636, 15.284], [4.061, 4.92, 21.713], [4.065, 3.663, 23.294], [2.698, 3.406, 16.838], [5.816, 4.957, 23.664], [6.179, 7.201, 18.529], [6.403, 2.379, 14.371], [9.32, 7.086, 18.08], [0.432, 3.344, 18.023], [7.564, 7.447, 21.902], [9.317, 1.079, 22.186], [5.815, 2.516, 23.715], [0.566, 8.914, 23.29], [5.815, 1.081, 22.187], [2.318, 7.764, 23.722], [9.315, 10.208, 23.661], [7.567, 2.198, 21.899], [4.002, 1.037, 18.024], [6.86, 8.809, 14.89], [0.568, 3.662, 23.292], [0.566, 4.918, 21.711], [4.146, 0.307, 14.128], [4.813, 7.598, 13.628], [5.498, 6.611, 14.975], [7.482, 7.183, 16.784], [9.961, 7.682, 15.676], [0.78, 1.812, 12.737], [9.07, 1.755, 16.836], [0.397, 1.901, 15.212], [0.342, 6.11, 13.926], [9.466, 2.451, 15.579], [8.406, 2.137, 14.483], [2.089, 5.681, 14.044], [9.711, 7.1, 14.331], [9.395, 3.515, 19.897], [4.155, 6.805, 16.367], [5.032, 1.347, 12.908], [7.614, 2.412, 18.657], [5.988, 9.676, 16.185], [9.716, 3.96, 15.671], [9.497, 2.098, 18.623], [9.595, 8.081, 13.099], [2.789, 1.339, 14.374]]}, "run_times": ["melt and quench of 2 cells with the learned potential PET-MAD, 64 runs (166 atoms): 2,057 to 5,194 s each on 4 vCPUs (AMD EPYC, Intel Xeon).", "r²SCAN relaxation, 127 runs (166 atoms): 99 to 726 s each on 16 vCPUs (AMD EPYC, Intel Xeon).", "HSE06 single point, 4 runs (166 atoms): 439 to 823 s each on 16 vCPUs (AMD EPYC, Intel Xeon)."]}